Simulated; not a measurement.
{"formula": "BaBiBS4", "space_group": "C2/m", "property": "point defect", "of": {"defect": "Cr on Bi's site"}, "method": {"name": "HSE06 supercell at one k-point, with the atoms held where r²SCAN left them after a search in PBEsol, and corrected for its size", "program": "VASP 6.6.1, with our DFT code for the band gap and the permittivities, and pydefect 0.10.1 for the correction", "known_error": "Twelve levels of V to Ni in five semiconductors, none an oxide or halide, lay 0.2 eV too near the valence band on average and up to 0.75."}, "notes": ["Charges from +3 to −1 were calculated, in a supercell of 56 atoms whose images lie 9.9 Å apart. There, at one mean-value k-point, away from Γ, VASP relaxed 34 defect structures with PBEsol, and then, with r²SCAN, the best at each charge that the defect held. A relaxation stops, often at its first step in the second functional, once it is predicted to gain under 4 meV more in the first or 8 meV in the second, and that gain is counted. One that runs out of steps may have up to 50 meV left. The size correction (after Kumagai and Oba) uses a static permittivity taken as 8 to over 200 by axis. In our DFT code's perturbation theory with r²SCAN a polar vibration is too near zero in frequency to fix the permittivity, and that vibration is taken as real and very soft.", "Only the nearest neighbours are listed, so longer bonds may be left out.", "The remaining notes are on the crystal's structure and ground state.", "Without spin–orbit coupling, the gap in r²SCAN of a compound of Pb, Bi or Po can be far wider than the real one, as it is in PbTe and Bi₂Te₃.", "With spin–orbit coupling a gap in r²SCAN is usually too narrow, so it needn't be nearer the real one than the gap without."], "caution": "Some of these results are doubtful; see the notes after them.", "values": {"host_band_gap_eV": 2.79, "stable_charges": [3, 2, 0, -1], "transition_levels": [{"charges": "+3/+2", "above_valence_band_eV": 0.31, "below_conduction_band_eV": 2.47}, {"charges": "+2/0", "above_valence_band_eV": 1.17, "below_conduction_band_eV": 1.61}, {"charges": "0/-1", "above_valence_band_eV": 1.39, "below_conduction_band_eV": 1.4}]}, "structure": {"cell": {"a": 15.173, "b": 6.269, "c": 7.676, "beta": 101.29}, "sites": [["Ba", "4i", 0.1805, 0, 0.1905], ["Bi", "4i", 0.4515, 0, 0.2419], ["B", "4i", 0.1041, 0, 0.656], ["S", "4i", 0.0348, 0, 0.82], ["S", "4i", 0.3397, 0, 0.9546], ["S", "8j", 0.1395, 0.2477, 0.5708]], "relaxed_in": "r²SCAN", "starting_structure": "a measured one from the Crystallography Open Database"}, "ground_state": {"method": "r²SCAN", "program": "our DFT code", "energy_above_hull_meV_per_atom": 0, "magnetic_order": "none"}, "notes_on_the_results": {"notes": ["VASP then ran HSE06 on five of the defect's structures and on the perfect cell, with the atoms held. Those are the states that were stable in r²SCAN or might become so, with any other spin that lay lowest in PBEsol but that neither of the two could hold, and the hybrid hasn't tested any other charge. The valence-band top is the perfect cell's highest level, moved by r²SCAN's step from its k-point to the true top, and the gap of 2.8 eV is HSE06's by our DFT code. These values leave out spin–orbit coupling, which narrows the ground state's gap by 0.31 eV.", "As the Fermi level rises through the gap, the defect's charge goes from +3 to +2, then 0, then −1. (+3/+2) lies 0.31 eV above the valence-band top and 2.47 eV below the conduction-band bottom. (+2/0) lies 1.17 eV above the valence-band top and 1.61 eV below the conduction-band bottom. It takes more than one electron at once (negative U), and there the charge +1 lies 0.76 eV higher. (0/−1) lies 1.39 eV above the valence-band top and 1.40 eV below the conduction-band bottom.", "Counting from the valence-band top, the study from r²SCAN's energies, in the same gap, has (+3/+2) at 0.71 eV; (+2/0) at 1.05 eV; (0/−1) at 1.65 eV.", "At a charge of +3, with two unpaired electrons and 81% of the atoms' spin on one Cr, it has 5 S at 2.21 to 2.44 Å and 1 B at 2.67 Å, where Bi had 3 S at 2.51 to 2.69 Å, and lies 1.4 Å off the site, and one S atom has moved 1.7 Å towards the defect's site, and two S have formed a bond of 2.08 Å. At a charge of +2, with three unpaired electrons and 92% of the atoms' spin on one Cr, it has 5 S at 2.30 to 2.44 Å and 1 B at 2.70 Å, where Bi had 3 S at 2.51 to 2.69 Å, and lies 1.2 Å off the site, and one S atom has moved 1.7 Å towards the defect's site, and two S have formed a bond of 2.08 Å. At a charge of 0, with three unpaired electrons and 91% of the atoms' spin on one Cr, it has 5 S at 2.28 to 2.60 Å, where Bi had 3 S at 2.51 to 2.69 Å, and lies 1.0 Å off the site, and one S atom has moved 0.9 Å towards the defect's site. At a charge of −1, with four unpaired electrons and 95% of the atoms' spin on one Cr, it has 4 S at 2.38 to 2.45 Å and 1 B at 2.85 Å, where Bi had 3 S at 2.51 to 2.69 Å, and lies 0.8 Å off the site.", "At a charge of +3 and −1 at least one starting structure didn't settle, or rearranged the whole cell, and is left out. Where Cr has a partly filled d or f shell, its levels are less sure, since its structures and spins come from semilocal functionals, and a hybrid too can misplace such a shell.", "In the study in r²SCAN, the last hole at a charge of +3 is bound hardly more deeply, if at all, than one that traps itself in the perfect crystal, which gains 0.67 eV with its self-interaction avoided. So it may belong or pass to the host, and that charge may not be stable. In such a compound of Bi, HSE06's gap may be too wide as well as too narrow, and the levels' depths err with it."]}, "run_times": {"this_property": ["Our DFT code, r²SCAN single point (14 atoms, 30 k-points): 9 s on 4 vCPUs (AMD EPYC).", "Our DFT code, HSE06 single point with band energies (14 atoms, 30 k-points, bands at 5 k-points): 3.0 min on 16 vCPUs (AMD EPYC).", "Our DFT code, r²SCAN single point with band energies (14 atoms, 64 k-points, bands at 4 k-points): 15 s on 4 vCPUs (AMD EPYC).", "Our DFT code, r²SCAN DFPT Γ-point phonons, permittivity and Born charges with their ground state (14 atoms, 48 k-points, further k-points of its own for the field's response): 59 s on 16 vCPUs (AMD EPYC).", "Our DFT code, r²SCAN DFPT Γ-point phonons with their ground state (14 atoms, 192 k-points): 82 s on 16 vCPUs (AMD EPYC).", "pydefect, finite-size charge corrections, 31 runs: 3 to 7 s each on 4 vCPUs (AMD EPYC), summing to 2.3 min.", "Its runs, timed or not, include those on the perfect crystal, and the semilocal search for the defect's structures."]}}